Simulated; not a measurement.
{"formula": "Ag9Al2Sn", "space_group": "P4/mmm", "property": "orbital make-up of the electronic states", "method": {"name": "r²SCAN, with Löwdin's projections of the states", "program": "our DFT code", "known_error": "In our tests on 61 crystals, our DFT code and VASP agreed within 0.05 eV on a centre and 1 point on a share nine times in ten, but another choice of orbitals often changes a share by 10 to 60% of itself, and typically moves a centre by 0.1 eV, or by 0.3 for an early metal's d and 0.7 for a metal's p."}, "notes": ["Our DFT code projects the states on free atoms' orbitals, made orthogonal by Löwdin's method, and our own script averages over energy, so counts and shares are approximate.", "A shell's centre is the mean energy of the middle 80% of its filled states, over all its element's atoms, and its marks are the means around their 10% and 90% points. Its count includes its share of the bonds, so a formally empty shell has one too.", "Energies are from the Fermi level, and states are counted down to −12 eV, or −17 for Al 3p, Sn 5s and Sn 5p. A shell may have gaps between its marks, so its centre is a mean and needn't be a level. Weight in a distant band can pull a mark far out, and the centre too.", "Densities of states are of both spins, and are converged to about 5%, except beside narrow peaks and in dips. Those at the Fermi level are averaged over about 0.1 eV, so beside a steep edge they take in its tail.", "The rest of the states lies in shells that aren't named, such as most elements' outer s, or in no orbital, as between the atoms. Most metals' empty p shells aren't projected on, so their neighbours' counts and shares take in part of that weight.", "These states are calculated without spin–orbit coupling, which would split Sn 5p.", "The remaining notes are on the crystal's structure and ground state.", "r²SCAN puts grey tin, the reference for Sn, about 0.1 eV per atom too far below white tin, the metal (against the real difference in Mehl et al., arXiv:2010.07168). So a metal's formation energy can be about 0.1 eV too high for each Sn atom, as our fit to measured intermetallics also finds, with a wide scatter. That changes its energy above the hull only where elemental Sn is a competing phase."], "structure": {"cell": {"a": 4.1, "c": 12.417}, "sites": [["Ag", "1a", 0, 0, 0], ["Ag", "2e", 0, 0.5, 0.5], ["Ag", "2g", 0, 0, 0.3387], ["Ag", "4i", 0, 0.5, 0.1782], ["Al", "2h", 0.5, 0.5, 0.3379], ["Sn", "1c", 0.5, 0.5, 0]], "relaxed_in": "r²SCAN", "starting_structure": "a calculated one from the Alexandria database"}, "values": {"filled_shells": {"Ag 4d": {"electrons_per_atom": 9.8, "centre_eV": -5.21, "lower_mark_eV": -6.4, "upper_mark_eV": -3.9}, "Al 3p": {"electrons_per_atom": 2.6, "centre_eV": -3.5, "lower_mark_eV": -6.7, "upper_mark_eV": -0.4}, "Sn 5s": {"electrons_per_atom": 1.7, "centre_eV": -7.46, "lower_mark_eV": -9.7, "upper_mark_eV": -1.9}, "Sn 5p": {"electrons_per_atom": 3.2, "centre_eV": -3.35, "lower_mark_eV": -6.5, "upper_mark_eV": -0.5}}, "states_at_the_fermi_level_per_eV_per_atom": 0.3, "mean_states_per_eV_per_atom_in_ranges_from_the_fermi_level": {"−1.5 to 0 eV": 0.32, "−0.3 to 0 eV": 0.31, "0 to 0.3 eV": 0.29, "0 to 1.5 eV": 0.26}, "shares_at_the_fermi_level_percent": {"Al 3p": 32, "Sn 5p": 16, "Ag 4d": 14, "Sn 5s": 3, "the rest": 35}, "states_at_the_fermi_level_per_eV_per_atom_of_its_element": {"Ag 4d": 0.054, "Al 3p": 0.57, "Sn 5s": 0.12, "Sn 5p": 0.59}}, "ground_state": {"method": "r²SCAN", "program": "our DFT code", "energy_above_hull_meV_per_atom": 58, "magnetic_order": "none"}, "notes_on_the_results": {"notes": ["Within 1.5 eV of the Fermi level the density of states, per eV and atom and averaged over about 0.1 eV, is highest (0.36) at −1.10 eV. Within 1.5 eV of the Fermi level it is lowest (0.24) at the upper end of that range."]}, "run_times": {"this_property": ["Our DFT code, r²SCAN single point with density of states (12 atoms, 243 k-points, 1,536-point k-mesh for the density of states): 45 s on 16 vCPUs (Intel Xeon)."]}}